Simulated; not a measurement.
{"formula": "K3La2YO6", "space_group": "C2/m", "property": "orbital make-up of the electronic states", "method": {"name": "r²SCAN, with Löwdin's projections of the states", "program": "our DFT code", "known_error": "In our tests on 61 crystals, our DFT code and VASP agreed within 0.05 eV on a centre and 1 point on a share nine times in ten, but another choice of orbitals often changes a share by 10 to 60% of itself, and typically moves a centre by 0.1 eV, or by 0.3 for an early metal's d and 0.7 for a metal's p."}, "notes": ["Our DFT code projects the states on free atoms' orbitals, made orthogonal by Löwdin's method, and our own script averages over energy, so counts and shares are approximate.", "A shell's centre is the mean energy of the middle 80% of its filled states, over all its element's atoms, and its marks are the means around their 10% and 90% points. Its count includes its share of the bonds, so a formally empty shell has one too.", "What a shell has below the lowest energy that is counted, as in the 2s bands of N, O and F, is left out, so its count can be short.", "Energies are from the valence-band top, and states are counted down to −12 eV, or −17 for K 3p. A shell may have gaps between its marks, so its centre is a mean and needn't be a level. Weight in a distant band can pull a mark far out, and the centre too.", "The shares of the highest filled and the lowest empty state are means over any states that are degenerate with them. Those within 0.3 eV can differ, since a flatter band nearby can outweigh that state.", "The rest of the states lies in shells that aren't named, such as most elements' outer s, or in no orbital, as between the atoms. Most metals' empty p shells aren't projected on, so their neighbours' counts and shares take in part of that weight.", "The d shells of La and Y are wide enough to take in part of the neighbours' states, so their weight in the filled states can be too high.", "The f shell of La is empty in the free atom, so its count is mixed in from other states, and its weight in the filled states depends much on the projection.", "The remaining notes are on the crystal's structure and ground state.", "The gap in r²SCAN is typically 20 to 30% too narrow, by our tests."], "values": {"filled_shells": {"K 3p": {"electrons_per_atom": 6.0, "centre_eV": -12.35, "lower_mark_eV": -12.7, "upper_mark_eV": -12.2}, "La 5d": {"electrons_per_atom": 1.2, "centre_eV": -1.5, "lower_mark_eV": -2.1, "upper_mark_eV": -0.7}, "La 4f": {"electrons_per_atom": 0.2, "centre_eV": -0.61, "lower_mark_eV": -1.6, "upper_mark_eV": -0.2}, "Y 4d": {"electrons_per_atom": 1.2, "centre_eV": -1.4, "lower_mark_eV": -1.9, "upper_mark_eV": -0.5}, "O 2p": {"electrons_per_atom": 5.0, "centre_eV": -0.97, "lower_mark_eV": -1.8, "upper_mark_eV": -0.2}}, "shares_within_0.3_eV_of_the_valence_band_top_percent": {"O 2p": 90, "La 4f": 2, "La 5d": 2, "the rest": 6}, "shares_within_0.3_eV_of_the_conduction_band_bottom_percent": {"La 5d": 51, "Y 4d": 13, "O 2p": 7, "La 4f": 2, "the rest": 27}, "shares_of_the_highest_filled_state_percent": {"O 2p": 92, "La 4f": 2, "the rest": 6}, "shares_of_the_lowest_empty_state_percent": {"La 5d": 51, "Y 4d": 14, "O 2p": 7, "the rest": 28}}, "structure": {"cell": {"a": 6.284, "b": 10.889, "c": 6.556, "beta": 108.62}, "sites": [["K", "2a", 0, 0, 0], ["K", "4g", 0, 0.3367, 0], ["La", "4h", 0, 0.1668, 0.5], ["Y", "2d", 0, 0.5, 0.5], ["O", "4i", 0.2451, 0, 0.6902], ["O", "8j", 0.2226, 0.3409, 0.6911]], "relaxed_in": "r²SCAN", "starting_structure": "a calculated one from the Alexandria database"}, "ground_state": {"method": "r²SCAN", "program": "our DFT code", "energy_above_hull_meV_per_atom": 9, "magnetic_order": "none"}, "notes_on_the_results": {"notes": ["The highest energy at which K 3p holds most of the states is −12.11 eV, and the next band begins 9.75 eV above that."]}, "run_times": {"this_property": ["Our DFT code, r²SCAN single point with density of states (12 atoms, 100 k-points, 1,089-point k-mesh for the density of states): 31 s on 16 vCPUs (Intel Xeon)."]}}